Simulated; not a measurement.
{"formula": "(NH4)2SrFe(CN)6·2H2O", "space_group": "C2/c", "property": "Seebeck coefficient against doping and temperature", "of": {"carriers": "electrons"}, "method": {"name": "Boltzmann equation at a constant relaxation time, on HSE06's bands with spin–orbit coupling, as our own script fitted them to its levels and r²SCAN's", "program": "The DFT code and BoltzTraP2 26.3.1", "known_error": "In our only tests with gaps over 1 eV in r²SCAN, on three oxides and TiCoSb, whose gaps reach 2.2 eV, it fell short of all 14 measured coefficients, typically by a third."}, "notes": ["BoltzTraP2 interpolated the bands from 60 k-points that symmetry leaves distinct, and misses further points near the edges by about 4 meV.", "Each mass is that of one parabolic band with as many electrons and the same conductivity or Seebeck coefficient.", "The values without an axis are for grains of all orientations side by side. In so low a symmetry the axes are the conductivity's principal ones, which are found anew at each doping and temperature.", "While one sign of carrier conducts, the coefficient depends on how the relaxation time changes with energy, and not on its length. The second set of values has scattering in proportion to the density of states, which in doped crystals missed measurements by more, nearly always falling short, and sometimes had the wrong sign.", "The highest power factor is sought among the dopings of 10¹⁷ to 10²¹ per cm³ that give the coefficient the carriers' own sign, and leave the Fermi level within 0.5 eV of the gap.", "Doping only moves the Fermi level in the static crystal's bands, which is crude at 10²¹ per cm³. Phonon drag and polarons are left out, and whether the crystal can be so doped or so heated isn't calculated.", "The remaining notes are on the crystal's structure and ground state.", "The gap in r²SCAN+rVV10 is typically 20 to 30% too narrow, by our tests."], "values": {"net_doping_per_cm3": [1e+18, 1e+19, 1e+20, 1e+21], "seebeck_coefficient_microvolt_per_K": {"300 K": [-543, -349, -187, -85], "600 K": [-698, -500, -308, -137], "900 K": [-753, -555, -358, -168]}, "seebeck_coefficient_with_scattering_by_density_of_states_microvolt_per_K": {"300 K": [-447, -251, -64, 60], "600 K": [-580, -382, -186, -12], "900 K": [-650, -451, -254, -67]}, "seebeck_coefficient_by_axis_microvolt_per_K": {"best conducting": {"300 K": [-559, -365, -199, -76], "600 K": [-700, -502, -308, -132], "900 K": [-750, -551, -354, -162]}, "second": {"300 K": [-519, -351, -196, -98], "600 K": [-705, -507, -315, -141], "900 K": [-759, -560, -363, -172]}, "third": {"300 K": [-544, -324, -160, -86], "600 K": [-687, -489, -298, -141], "900 K": [-752, -554, -358, -173]}}, "conductivity_over_relaxation_time_1e18_per_ohm_m_s": {"300 K": [0.017, 0.17, 1.3, 5.8], "600 K": [0.0066, 0.065, 0.62, 4.4], "900 K": [0.0042, 0.042, 0.41, 3.3]}, "conductivity_over_relaxation_time_by_axis_1e18_per_ohm_m_s": {"best conducting": {"300 K": [0.021, 0.21, 1.7, 7.9], "600 K": [0.0086, 0.086, 0.82, 5.8], "900 K": [0.0055, 0.054, 0.53, 4.3]}, "second": {"300 K": [0.015, 0.15, 1.1, 5.8], "600 K": [0.0061, 0.061, 0.58, 4.3], "900 K": [0.004, 0.04, 0.39, 3.3]}, "third": {"300 K": [0.015, 0.15, 1.0, 3.6], "600 K": [0.005, 0.049, 0.46, 3.1], "900 K": [0.0031, 0.031, 0.3, 2.4]}}, "fermi_level_above_the_conduction_band_bottom_eV": {"300 K": [-0.1, -0.04, 0.03, 0.11], "600 K": [-0.3, -0.18, -0.06, 0.08], "900 K": [-0.52, -0.34, -0.16, 0.03]}, "conductivity_mass_in_electron_masses": {"300 K": [1.6, 1.7, 2.2, 4.9], "600 K": [4.3, 4.3, 4.6, 6.4], "900 K": [6.7, 6.8, 6.9, 8.4]}, "seebeck_mass_in_electron_masses": {"300 K": [1.5, 1.5, 1.9, 3.0], "600 K": [2.4, 2.5, 2.5, 2.7], "900 K": [2.5, 2.5, 2.5, 2.4]}, "highest_power_factor_over_relaxation_time_1e10_W_per_m_K2_s": {"300 K": 5.0, "600 K": 8.8, "900 K": 9.6}, "doping_at_that_power_factor_per_cm3": {"300 K": 4e+20, "600 K": 6e+20, "900 K": 8e+20}, "seebeck_coefficient_at_that_power_factor_microvolt_per_K": {"300 K": -128, "600 K": -177, "900 K": -189}, "gap_of_these_bands_eV": 5.86}, "structure": {"cell": {"a": 12.103, "b": 7.413, "c": 15.05, "beta": 106.61}, "sites": [["Sr", "4e", 0, 0.2341, 0.25], ["Fe", "4c", 0.25, 0.25, 0], ["C", "8f", 0.138, 0.0868, 0.935], ["C", "8f", 0.1543, 0.3198, 0.0726], ["C", "8f", 0.1876, 0.4335, 0.9145], ["O", "8f", 0.1913, 0.0635, 0.2538], ["N", "8f", 0.0675, 0.0159, 0.3953], ["N", "8f", 0.0984, 0.3685, 0.1201], ["N", "8f", 0.1107, 0.2423, 0.5738], ["N", "8f", 0.1549, 0.449, 0.3614], ["H", "8f", 0.0594, 0.1545, 0.5976], ["H", "8f", 0.0891, 0.2274, 0.5032], ["H", "8f", 0.0969, 0.3739, 0.5907], ["H", "8f", 0.1959, 0.2077, 0.6021], ["H", "8f", 0.2292, 0.0254, 0.7994], ["H", "8f", 0.237, 0.0644, 0.2104]], "relaxed_in": "r²SCAN+rVV10", "starting_structure": "a measured one from the Crystallography Open Database"}, "ground_state": {"method": "r²SCAN+rVV10", "program": "dft", "energy_above_hull_meV_per_atom": 127, "magnetic_order": "none"}, "notes_on_the_results": {"notes": ["The bands are r²SCAN's, corrected by a fit to HSE06's own levels at 46 k-points. Near the edges the fit misses a point that is left out of it by about 14 meV, on average.", "The bands have a gap of 5.86 eV, against a gap of 4.72 eV in r²SCAN with spin–orbit coupling.", "Within 0.3 eV of their bottom, the conduction bands have minima at Γ (one valley), at the zone-boundary point k = (1, 0, 0) (one valley, 0.07 eV higher) and at a point near k = (0.1, 0, −0.28) (2 valleys, 0.15 eV higher). Here k is in the reciprocal axes of the conventional cell. Near the conduction band's bottom the fit misses one of HSE06's own levels by 61 meV, so a valley there may be only the fit's, and the electrons' masses and coefficients may be well off. Valleys with a barrier of under 15 meV between them count as one."]}, "run_times": {"this_property": ["r²SCAN single point, 2 runs (60 atoms): 13 s (18 k-points) and 18 s (60 k-points) on 16 vCPUs (AMD EPYC).", "r²SCAN single point with band energies, 2 runs (60 atoms, 18 k-points): 11 s (bands at 10 k-points) and 25 s (bands at 53 k-points) on 16 vCPUs (AMD EPYC).", "r²SCAN+SOC single point with band energies, 6 runs (60 atoms, 18 k-points): from 32 s (bands at 5 k-points) to 2.1 min (bands at 21 k-points) on 16 vCPUs, summing to 5.8 min.", "Gaussian-process model of a hybrid's correction to the bands, 4 runs: 1 to 2 s each on 4 vCPUs, summing to 6 s.", "HSE06+SOC single point with band energies, 7 runs (60 atoms, 9 k-points, bands at 6 k-points, light settings): 2.1 to 3.5 min each on 32 vCPUs (Intel Xeon), summing to 20 min.", "BoltzTraP2, band interpolation and Boltzmann transport (60 atoms, 24 bands, 60 irreducible k-points): 8 s on 4 vCPUs (Intel Xeon).", "BoltzTraP2, band interpolation and search for valleys (60 atoms, 24 bands, 60 irreducible k-points): 6 s on 4 vCPUs (Intel Xeon).", "Together these used 12 vCPU-hours."]}}